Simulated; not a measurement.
{"formula": "Mn8Si2B3", "space_group": "Pmmn", "property": "electric field gradients and quadrupole couplings", "method": {"name": "r²SCAN", "program": "dft", "known_error": "In our tests on 74 crystals, none a known magnet or with a U, 83 quadrupole couplings lay typically 10% from the measured ones, but small ones can be far off, and in four salts with nearly degenerate d orbitals Fe's Mössbauer splittings were mostly 1.6 to 3 times too large."}, "notes": ["The gradients are for atoms at rest. Vzz is the tensor's principal value of largest size. A coupling is the size of eQVzz/h, for the isotope's tabulated quadrupole moment Q (Stone, IAEA, INDC(NDS)-0833, 2021). A site's number counts its element's sites in the structure's order.", "The gradients are those of the magnetic state, whose order, uneven filling of the orbitals or slight distortion can give a site a gradient or an asymmetry that the structure's symmetry forbids. Where it makes a site's atoms differ, the largest is given. An NQR line leaves out the hyperfine field of that order, which would split it.", "The remaining notes are on the crystal's structure and ground state.", "r²SCAN can give a metal moments that are too large, or that the real one lacks, and can choose the wrong order.", "r²SCAN's large moments on Mn made several metals' volumes over 5% too large in our tests."], "caution": "Some of these results are doubtful; see the notes after them.", "structure": {"origin_choice": 2, "cell": {"a": 3.014, "b": 15.229, "c": 6.136}, "sites": [["Mn", "2a", 0.25, 0.25, 0.0573], ["Mn", "2b", 0.25, 0.75, 0.2974], ["Mn", "4e", 0.25, 0.0302, 0.19], ["Mn", "4e", 0.25, 0.1086, 0.6459], ["Mn", "4e", 0.25, 0.664, 0.6538], ["Si", "4e", 0.25, 0.6252, 0.0384], ["B", "2a", 0.25, 0.25, 0.4732], ["B", "4e", 0.25, 0.5278, 0.5363]], "relaxed_in": "r²SCAN", "starting_structure": "a calculated one from the Open Quantum Materials Database"}, "values": {"sites": {"Mn1": {"Vzz_1e21_V_per_m2": 2.62, "asymmetry": 0.05, "isotope": "55Mn", "quadrupole_coupling_size_MHz": 20.9, "highest_NQR_line_MHz": 6.27}, "Mn2": {"Vzz_1e21_V_per_m2": -2.62, "asymmetry": 0.44, "isotope": "55Mn", "quadrupole_coupling_size_MHz": 20.9, "highest_NQR_line_MHz": 6.05}, "Mn3": {"Vzz_1e21_V_per_m2": 1.31, "asymmetry": 0.54, "isotope": "55Mn", "quadrupole_coupling_size_MHz": 10.5, "highest_NQR_line_MHz": 2.99}, "Mn4": {"Vzz_1e21_V_per_m2": 3.24, "asymmetry": 0.76, "isotope": "55Mn", "quadrupole_coupling_size_MHz": 25.9, "highest_NQR_line_MHz": 7.12}, "Mn5": {"Vzz_1e21_V_per_m2": -2.9, "asymmetry": 0.43, "isotope": "55Mn", "quadrupole_coupling_size_MHz": 23.1, "highest_NQR_line_MHz": 6.7}, "Si": {"Vzz_1e21_V_per_m2": 3.75, "asymmetry": 0.41}, "B1": {"Vzz_1e21_V_per_m2": 0.59, "asymmetry": 0.98, "isotope": "11B", "quadrupole_coupling_size_MHz": 0.576, "highest_NQR_line_MHz": 0.331}, "B2": {"Vzz_1e21_V_per_m2": 0.47, "asymmetry": 0.12, "Vzz_axis": "at 83° to its shortest bond (to B)", "isotope": "11B", "quadrupole_coupling_size_MHz": 0.462, "highest_NQR_line_MHz": 0.232}}}, "ground_state": {"method": "r²SCAN", "program": "dft", "energy_above_hull_meV_per_atom": 65, "magnetic_order": "antiferromagnetic", "kind_of_order_is_decided_in_this_method": false}, "notes_on_the_results": {"notes": ["By Löwdin's projections, B1's p orbital along the axis of Vzz holds 0.98 electrons, and the two across it 1.00 each on average; B2's p orbital along the axis of Vzz holds 0.98 electrons, and the two across it 0.96 each on average. These counts move charge from anions to cations, so they compare only between sites with like neighbours, and to about 0.03 electron. In our tests an imbalance of under 0.2 electron followed the gradient poorly.", "At Mn1, Mn2, Mn3, Mn4, Mn5 and Si, a coarser mesh of k-points may change the gradient by up to a quarter, or by 0.04 × 10²¹ V/m² where it is small.", "Where the asymmetry is near 1, Vzz's sign and axis say little.", "The remaining notes are on the crystal's structure and ground state.", "The magnetic order is undecided, since the lowest states are too close to rank with confidence."]}, "run_times": {"this_property": ["r²SCAN single point with electric field gradients, 2 runs (52 atoms, spin-polarised): 99 s (108 k-points) and 3.5 min (216 k-points) on 16 vCPUs (AMD EPYC).", "r²SCAN single point (52 atoms, 168 k-points, spin-polarised): 3.2 min on 16 vCPUs (AMD EPYC).", "Together these used 2.2 vCPU-hours."]}}